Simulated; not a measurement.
{"formula": "La2Mn2GeSi", "space_group": "P4mm", "property": "magnetocrystalline anisotropy and orbital moments", "method": {"name": "r²SCAN with spin–orbit coupling, in the projected form, by second variation, summed by tetrahedra, without the spins' canting", "program": "dft", "known_error": "On 20 ferromagnetic metals in our tests, given their measured structures and orders, it had the measured easy direction for 16 and the anisotropy constant within a factor of two for 10, but another order can reverse its sign. r²SCAN has no unique form for spins that can tilt. On 60 random magnets with small cells, in the DFT code but with smearing, older PAW data and coarser k-meshes, the spin–orbit part in its multicollinear form, which we trust less, differed from the projected form's by a median of 21%, and had the other sign for 6."}, "notes": ["These values belong to the calculated collinear order, which may well not be the real one, and another order would have others.", "In the calculated order, spins are opposed in all of the Mn–Mn pairs at 3.00 Å and in none at 4.24 Å. The real crystal's pattern can be another.", "The anisotropy is for 0 K, and includes the dipolar energy. We haven't tested the orbital moments against measurements.", "The remaining notes are on the crystal's structure and ground state.", "r²SCAN can give a metal moments that are too large, or that the real one lacks, and can choose the wrong order.", "r²SCAN's large moments on Mn made several metals' volumes over 5% too large in our tests."], "values": {"anisotropy_constant_MJ_per_m3": 0.58, "anisotropy_energy_meV_per_magnetic_atom": 0.25, "easy_axis": "c", "direction_is_clear_of_the_k_point_error": true, "orbital_moments_μB": {"spins along c": {"Mn": 0.004}, "spins along a": {"Mn": 0.003}}}, "structure": {"cell": {"a": 4.243, "c": 7.495}, "sites": [["La", "1a", 0, 0, 0], ["La", "1b", 0.5, 0.5, 0.3194], ["Mn", "2c", 0.5, 0, 0.6672], ["Ge", "1a", 0, 0, 0.4605], ["Si", "1b", 0.5, 0.5, 0.8632]], "relaxed_in": "r²SCAN", "starting_structure": "a calculated one from the Open Quantum Materials Database"}, "ground_state": {"method": "r²SCAN", "program": "dft", "energy_above_hull_meV_per_atom": 12, "magnetic_order": "antiferromagnetic"}, "notes_on_the_results": {"notes": ["Spin–orbit coupling is added to the collinear state by second variation. In r²SCAN the spin moments within atomic spheres are Mn ±3.81 μB.", "The easy axis is c. Spins at right angles to it, along a, cost 0.245 meV per magnetic atom more, so K = 0.58 MJ/m³.", "In meV per magnetic atom, the energy along a less that along c is made of +0.184 from spin–orbit coupling in second variation with smearing, −0.001 from removing the smearing and +0.061 from the dipolar fields between the atoms (without a sample's shape). Half the change in each element's spin–orbit energy is La +0.090, Mn +0.062, Ge +0.027, Si −0.001. That splits what two elements cause together equally between them, and would add up to the first part if second order were exact.", "Orbital moments are means over a site's atoms, projected on orthogonalised (Löwdin) atomic orbitals, in second variation, and positive where parallel to the atom's spin.", "The dipolar part is summed over the spin density of the run without spin–orbit coupling. It leaves out each atom's field on itself, taking an atom to be all the points that lie nearest to it.", "In its projected form, r²SCAN sees the spin density only along the direction that is being tested, so a tilt of the spins away from that direction has no exchange field. Symmetry lets the spins cant when they lie along some of these directions. The projected form leaves out the energy of that canting, which can exceed the whole anisotropy, and reverse its sign.", "The finest k-mesh has 1,152 points. The directions' energies are summed on it by tetrahedra, which have no smearing but converge more slowly with the k-mesh. The density, the spin and orbital moments and the elements' shares have a Gaussian smearing of 0.1 eV. The PAW data and the cutoff, of 528 eV, are the defaults of the DFT code."]}, "run_times": {"this_property": ["r²SCAN single point (12 atoms, 144 k-points, spin-polarised): 47 s on 4 vCPUs (Intel Xeon).", "NumPy and SciPy, dipolar sum over the spin density: 9 s on 4 vCPUs (Intel Xeon).", "r²SCAN single point with force-theorem magnetic anisotropy, continued from the converged state (12 atoms, 144 k-points, 1,152-point k-mesh for the non-self-consistent bands, spin-polarised): 9.6 min on 4 vCPUs (Intel Xeon).", "Together these used 42 vCPU-minutes."]}}